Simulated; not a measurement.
{"formula": "Mg5Rh4Bi", "space_group": "P4/mmm", "property": "optical response and colour of a metal", "method": {"name": "r²SCAN", "program": "dft", "known_error": "In our tests on 21 metals, its reflectance near 633 nm missed the measured one by 4 percentage points in the median, but by 19 to 28 in copper, TiN and AuAl₂, and in an earlier test by 38 in VN."}, "notes": ["The spectrum is that of independent particles, without local fields or spin–orbit coupling. The free electrons' damping isn't calculated, but taken as 0.1 eV. The transitions between bands are smeared by 0.1 eV, and their lifetimes, which would smooth peaks and dips, are left out.", "A reflectance is a flat surface's at normal incidence, and the colour is that of its mirror reflection in daylight. They and ε are means over polarisations. The film is free-standing and has that mean ε, and the sunlight is AM1.5G. The sphere is far smaller than the wavelength, and a value for a range is a mean over photon energy.", "The lowest plasmon is taken as the first energy at which ε₁ rises through zero with an ε₂ under 2, or under 5 if that zero is sharp. The strongest peak of energy loss can lie far higher. Over 8 eV ε₁ often grazes zero, so the plasmon can be many eV wide, and another zero could have counted. Its energy hasn't been tested against measurement."], "structure": {"cell": {"a": 3.183, "c": 16.699}, "sites": [["Mg", "1a", 0, 0, 0], ["Mg", "2g", 0, 0, 0.1785], ["Mg", "2g", 0, 0, 0.3536], ["Rh", "2h", 0.5, 0.5, 0.0891], ["Rh", "2h", 0.5, 0.5, 0.2708], ["Bi", "1d", 0.5, 0.5, 0.5]], "relaxed_in": "r²SCAN", "starting_structure": "a calculated one from the Alexandria database"}, "values": {"unscreened_plasma_energy_of_free_electrons_eV": 6.38, "least_unscreened_plasma_energy_over_polarisations_eV": 4.39, "polarisation_of_plasmon_and_onset": "across c", "lowest_plasmon_eV": 14.63, "interband_onset_eV": null, "reflectance_percent": {"450 nm": 59, "550 nm": 65, "633 nm": 71, "650 nm": 71}, "permittivity_at_633_nm": {"ε1": -13, "ε2": 14}, "interband_ε2": {"0.5 eV": 83, "0.75 eV": 37, "1 eV": 24, "1.25 eV": 18, "1.5 eV": 18, "2 eV": 13, "3 eV": 7.1, "5 eV": 5.6}, "plasmonic_quality_−ε1/ε2_at_633_nm": 0.93, "colour_CIELAB": {"L*": 85, "a*": 3, "b*": 6, "C*": 7}, "sunlight_absorbed_by_an_opaque_piece_percent": 27, "daylight_through_a_10_nm_film_percent": 33, "width_of_hyperbolic_range_eV": 0.0, "absorption_of_a_small_sphere_in_water_um2_per_um3": {"400 to 700 nm": 24, "700 to 1350 nm": 4.1}, "mean_interband_ε2_from_800_to_2500_nm": 32}, "ground_state": {"method": "r²SCAN", "program": "dft", "energy_above_hull_meV_per_atom": 61, "magnetic_order": "none"}, "notes_on_the_results": {"notes": ["The free electrons' plasma energy is 6.38 eV (7.2 across c and 4.4 along c). The plasmon is given for light polarised across c, where the crystal conducts best. That polarisation's ε₁ first rises through zero at 7.96 eV, but with an ε₂ of 2.2 that is too damped to count as a plasmon. With such a loss a zero counts only if its width is under a fifth of its energy, and this one's width is 7.75 eV. The lowest zero that is sharp, or has little loss, is the plasmon at 14.63 eV. By axis, the lowest plasmons are: none under 8 eV (a zero at 7.96 eV is too damped) across c and 7.49 eV along c.", "For light polarised across c, the ε₂ of the transitions between bands is already over 1 at 0.3 eV, the lowest energy that is looked at, so no onset is given. A clear window, in which it stays under 1 just above the plasmon, is looked for only where the plasmon lies under 5 eV.", "At 633 nm, depending on the polarisation, it reflects 68% across c and 76% along c, a contrast of 8 points.", "The absorption of a small sphere of it in water has no strong, clear peak between 0.5 and 5 eV, but rises to 86 μm² per μm³ by 5 eV. The sphere's plasmon needs ε₁ near −3.5 and a small ε₂.", "From 7.49 eV to 7.80 eV, ε₁ is negative for one polarisation and positive for another. But to count as hyperbolic it has to be larger in size than ε₂ in both, and no such range is 0.05 eV wide. Within that stretch it comes nearest at 7.60 eV, where ε is −0.31 + 2.2i across c and 0.34 + 2.5i along c."]}, "run_times": {"this_property": ["r²SCAN single point with independent-particle optics (10 atoms, 392 k-points, 140 bands, k·p interpolation between the k-points): 1.9 min on 4 vCPUs (AMD EPYC)."]}}